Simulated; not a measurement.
{"formula": "Ga0.625Mo0.375P", "space_group": "F-43m", "property": "random alloy", "of": {"alloy": "Ga1-xMoxP", "x": 0.375}, "method": {"name": "r²SCAN on a special quasirandom cell of 64 atoms, at 0 K and without the entropy of mixing", "program": "The DFT code, and icet 4.0 for the arrangement", "known_error": "We have no test on such alloys, and in our tests on eight alloys of two metals, the mixing energy missed the measured or fitted one by 17 meV per atom on average, and by 48 in Cu–Au."}, "notes": ["The cell's spins were started in the antiferromagnetic order that was found for MoP. No other start was tried, so a lower state may exist, and a real alloy's spins may be disordered. The mixing energy is taken from each end member's own lowest state, which for GaP has no moments.", "In our tests on metals, r²SCAN made strong magnets' moments 14% too large on average, and gave moments to many that have no magnetic order, which can also shift a mixing energy.", "Without a U, r²SCAN's gap in a compound with moments on an open d shell can be several times too narrow, or missing.", "The distances are means over each shared site's 4 nearest atoms in the structure that is given, and leave out any bond that the cell has formed since."], "caution": "Some of these results are doubtful; see the notes after them.", "values": {"mixing_energy_meV_per_atom": 67.2, "interaction_parameter_eV_per_shared_site": 0.574, "formation_energy_eV_per_atom": -0.211, "net_spin_moment_μB_per_atom": null, "mean_sizes_of_spin_moments_in_atomic_spheres_μB": {"Mo": 0.48}, "density_g_per_cm3": 4.64, "volume_Å3_per_atom": 19.76, "volume_above_vegards_law_percent": -2.1, "mean_lengths_of_the_given_structures_bonds_Å": {"Ga–P": 2.37, "Mo–P": 2.41}}, "structure": {"cell": {"a": 5.408}, "sites": [[{"Ga": 0.625, "Mo": 0.375}, "4a", 0, 0, 0], ["P", "4c", 0.25, 0.25, 0.25]], "relaxed_in": "r²SCAN", "starting_structure": "one between the relaxed GaP and MoP, both begun in the structure of GaP, which is a measured one from the Crystallography Open Database"}, "ground_state": {"method": "r²SCAN", "program": "dft", "energy_above_hull_meV_per_atom": 384}, "notes_on_the_results": {"notes": ["Those differ slightly, which adds to the error of any difference between the runs, and can by itself fail a check.", "The cell didn't keep the structure that is given, since its atoms lie 0.36 Å (rms) from their sites, so its values are those of a distorted form.", "The cell has no gap in r²SCAN, so HSE06 wasn't run.", "By a learned potential, MoP would distort in this structure and gain 423 meV per atom. Its energy and volume leave that out, while the alloy's cell was free to distort, so the mixing energy may be too low, and the departure from Vegard's law may be the distortion's.", "Among measured and predicted phases the hull is of GaP (F-43m) and MoP (P-6m2), and lies 317 meV per atom below the end members in this structure, from which the mixing energy is taken.", "The mixing energy takes the end members on the cell's own k-points, and would be 67.0 meV per atom with them on their usual meshes. In our tests on small cells of metals, the k-points left errors of up to 4 meV per atom in the mixing energy.", "Of its spins, 1 of the 7 on Mo ended reversed.", "The cell's net moment of 0.04 μB per atom doesn't count as a value, since it depends on how this one arrangement shares the atoms between the two directions of spin.", "Two Mo atoms in the cell lie only 2.67 Å apart, against 3.53 for the nearest two of Ga, so its values may be those of bonded pairs.", "The structure is the supercell's average, in GaP's symmetry, and the atoms lie up to 0.83 Å from its sites. A learned potential took the relaxation's first steps, and DFT finished it.", "The formation energy is relative to α-Ga, bcc Mo and black P (measured enthalpies usually start from red P or else from white P, which lies higher)."]}, "run_times": {"this_property": ["r²SCAN single point, 2 runs (2 atoms): 5 s (1,024 k-points) and 6 s (6×6×6 k-mesh, spin-polarised) on 4 vCPUs (Intel Xeon).", "r²SCAN relaxation (2 atoms, 6×6×6 k-mesh, 4 steps): 5 s on 4 vCPUs (Intel Xeon).", "r²SCAN single point with band energies, 3 runs (2 atoms, 6×6×6 k-mesh): from 4 s (bands at 69 k-points) to 5 s (bands at 13 k-points) on 4 vCPUs (Intel Xeon), summing to 13 s.", "The learned potential PET-MAD, first guess at the structure, which DFT may not use (2 atoms): 18 s on 4 vCPUs (AMD EPYC).", "r²SCAN single point, 16 runs: from 5 s (2 atoms, 11×11×11 k-mesh, light settings) to 64 s (2 atoms, 3,072 k-points) on 4 vCPUs, summing to 3.6 min.", "r²SCAN single point, 2 runs (spin-polarised): 48 s (8 atoms, 768 k-points) and 9.5 min (64 atoms, 96 k-points) on 16 vCPUs (Intel Xeon).", "r²SCAN relaxation, 10 runs: from 8 s (4 atoms, 9×9×9 k-mesh, 5 steps) to 36 s (8 atoms, 392 k-points, 8 steps) on 4 vCPUs (Intel Xeon), summing to 3.0 min.", "r²SCAN relaxation, 5 runs (spin-polarised): from 7 s (8 atoms, 256 k-points, 2 steps) to 10 min (64 atoms, 36 k-points, 4 steps) on 16 vCPUs, summing to 11 min.", "r²SCAN relaxation, 8 runs: from 6 s (2 atoms, 13×13×13 k-mesh, 4 steps) to 6.8 min (8 atoms, 256 k-points, spin-polarised, 18 steps) on 16 vCPUs, summing to 14 min.", "r²SCAN single point, 2 runs (spin-polarised): 43 s (8 atoms, 675 k-points) and 45 s (4 atoms, 2,916 k-points) on 16 vCPUs (Intel Xeon).", "r²SCAN single point with band energies (8 atoms, 588 k-points, bands at 149 k-points, spin-polarised): 21 s on 16 vCPUs (Intel Xeon).", "The learned potential PET-OMat, relaxations of the shaken end members, with the choice of their supercell (64 atoms): 78 s on 4 vCPUs (Intel Xeon).", "icet and the learned potential PET-OMat, search for a special quasirandom structure, and its relaxation to start DFT from (64 atoms): 46 s on 4 vCPUs (Intel Xeon).", "r²SCAN relaxation, unconverged, 3 runs (64 atoms, 36 k-points, spin-polarised): from 10 min (6 steps) to 21 min (7 steps) on 16 vCPUs, summing to 50 min.", "Together these used 24 vCPU-hours.", "Its runs, timed or not, include those on its pure end members."]}}